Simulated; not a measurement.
{"material": "amorphous SiO₂/largely crystalline HfO₂ with an oxide layer of 75% Mg and 25% Sc", "family": "dipole layers between amorphous silica and largely crystalline hafnia", "design": {"dopant": "Mg", "codopant": "Sc", "share": 25}, "added_cations_1e14_per_cm2": {"Mg": 5.44, "Sc": 1.81}, "method": "Learned potentials made this structure. NEP89 quenched the two films, and PET-MAD relaxed them, and then, with every mass set to 25 u, melted the middle of the stack at 5000 K, held it at 3200 K for 4.5 ps, cooled it to 1400 K in 9 ps and then to 100 K, and relaxed it. r²SCAN at 500 eV (PAW, Γ point, dipole correction) then relaxed it for up to 12 steps, towards 0.12 eV/Å. Atoms tagged 0 stayed where the potentials put them, and those tagged 2 moved as one body. The undoped stacks' and crystalline oxides' values were calculated beforehand in the DFT code, with the same PAW files. A threshold shift is the vacuum step of a blank, which is the same stack with a layer of HfO₂, less this stack's.", "check_against_measurements": "This method missed its check: for six elements, differences between mean shifts were 0.32 V off, where 0.25 was allowed and predicting no change gives 0.44. That supports a large change's direction, and not its size. The other quantities are unchecked. Measured with Sc alone, in other stacks: −0.05 V for a whole film of its oxide, with fixed charge taken out (Adachi et al., ECS Transactions 11(4), 157, 2007).", "limits": "There is no silicon channel, gate metal or fixed charge, and the layer was put at the interface by hand. The potentials have no explicit long-range electrostatics. PET-MAD's energies favour large dipoles more than r²SCAN's do, so it probably exaggerates differences between layers. The slab's free faces can set its gap. The melt's height is fixed by an assumed volume for each oxide, which the added thickness mostly repeats.", "note": "This is one small glass. Its step scatters from glass to glass by 0.6 to 1.2 V, depending on the layer, so only the mean of many is a prediction. A state's shares are as the DFT code divides it among the atoms, and another division would give other shares.", "zero_of_the_shifts": "The blank only adds HfO₂ to HfO₂, which should shift nothing, yet its vacuum step lies 0.26 ± 0.05 V from that of the stack with no layer, for an unknown cause. So the zero of these shifts is unsure by about that much, and those from the blank were mostly more negative than the measured ones.", "threshold_shift_of_all_cells_V": {"mean": -0.385, "standard_error": 0.079, "cells": 128, "mean_from_the_stack_with_no_layer": -0.121}, "r2SCAN": {"vacuum_step_hafnia_less_silica_eV": -0.081, "slab_gap_eV": 3.889, "highest_filled_state_shares": {"Si": 0.0, "O": 0.95, "Hf": 0.05, "Sc": 0.0, "Mg": 0.0}, "lowest_empty_state_shares": {"Si": 0.17, "O": 0.59, "Hf": 0.16, "Sc": 0.01, "Mg": 0.06}, "threshold_shift_V": -1.714, "largest_force_left_eV_per_angstrom": 0.057, "dopants": {"Mg": {"effective_coordination_number": 4.26, "oxygen_bond_angstrom": 2.037, "share_of_its_oxygens_on_Si": 0.59, "share_of_its_oxygens_on_Hf": 0.68}, "Sc": {"effective_coordination_number": 5.84, "oxygen_bond_angstrom": 2.173, "share_of_its_oxygens_on_Si": 0.45, "share_of_its_oxygens_on_Hf": 0.73}}, "Si_O_Si_bridges": 40, "oxygens_on_one_Si": 16, "O_O_bonds": 0}, "structure_from_the_learned_potentials": {"cell_angstrom": [10.5, 10.5, 28.0], "elements": "Si O O Si O O Si O O O O O O O O O O O Si Si O Si O O O O Si Si O O Si O O Si Si O Si O Si Si O O O O Si Si O O O O O O O Si Si O O O Si Si Si O O Si O O O Si O O O Si O O O O Hf O O O O Hf O O O O Hf O O O O O O Hf O Hf O O Hf O O O O Hf Hf Hf Hf Hf O Hf Hf Hf Hf O Hf Hf Hf O Hf O O O O Hf O Hf O O O O O O O O O O Hf O O Hf O Hf O O Sc Mg O Mg Mg O O O O O Mg O O Mg Sc Mg O", "tags": "00100110100011011001000010011011101100100111100001101101110010010111010111121121111211222212122221221222112121112122112211122111221212221122211211111111111111111", "positions_angstrom": [[9.808, 4.388, 6.126], [6.827, 3.411, 7.92], [9.653, 6.954, 12.23], [0.954, 9.727, 6.573], [6.502, 7.398, 5.577], [4.712, 6.623, 10.15], [2.907, 4.45, 9.275], [2.878, 5.903, 8.482], [8.582, 7.534, 9.902], [0.759, 0.532, 5.588], [5.803, 4.938, 6.129], [9.678, 7.114, 7.581], [4.362, 5.584, 12.914], [8.218, 10.497, 13.389], [9.866, 4.404, 7.741], [3.064, 8.394, 9.267], [7.821, 2.315, 11.81], [4.779, 7.23, 7.414], [6.358, 0.833, 6.561], [8.187, 2.051, 10.228], [8.28, 4.0, 5.732], [10.03, 7.358, 6.018], [0.396, 3.266, 5.633], [7.738, 0.859, 7.46], [6.154, 4.143, 10.668], [0.888, 8.255, 5.892], [6.811, 3.658, 6.323], [1.524, 1.753, 14.887], [4.92, 10.447, 11.559], [4.859, 0.7, 7.277], [10.371, 4.217, 9.238], [2.707, 7.221, 11.659], [5.668, 2.78, 13.012], [3.263, 0.778, 7.712], [5.863, 3.331, 9.247], [3.156, 4.659, 10.903], [3.914, 7.117, 8.758], [10.159, 9.804, 7.595], [9.639, 0.226, 14.213], [6.037, 6.415, 6.772], [4.265, 3.652, 8.739], [2.496, 9.803, 11.389], [6.584, 1.904, 9.728], [10.389, 5.597, 10.059], [3.859, 6.062, 11.469], [0.844, 1.93, 6.438], [7.196, 6.24, 7.931], [6.655, 10.052, 5.58], [10.175, 5.834, 5.451], [9.249, 3.234, 9.903], [1.456, 3.725, 9.168], [2.39, 1.992, 7.001], [0.62, 8.131, 10.345], [3.531, 0.564, 10.915], [7.415, 8.677, 5.974], [0.155, 1.525, 14.001], [3.153, 1.643, 12.042], [3.317, 0.895, 9.35], [9.21, 0.554, 8.107], [8.287, 7.394, 8.349], [1.028, 5.89, 15.59], [6.299, 2.237, 5.717], [8.869, 8.301, 5.33], [2.17, 8.373, 10.641], [10.222, 1.77, 7.638], [7.562, 4.809, 12.902], [0.105, 9.434, 14.143], [6.778, 3.648, 12.161], [7.6, 8.695, 7.617], [8.927, 0.682, 9.718], [2.43, 9.941, 7.241], [9.931, 7.027, 10.703], [0.989, 7.536, 15.758], [4.162, 10.442, 17.032], [7.835, 8.665, 17.139], [6.196, 9.033, 22.658], [6.35, 4.113, 17.363], [1.075, 9.948, 17.064], [2.698, 9.036, 22.66], [1.16, 2.14, 16.44], [7.946, 5.741, 16.917], [9.813, 8.892, 16.379], [2.76, 5.496, 19.051], [4.442, 6.631, 20.656], [4.614, 5.321, 16.851], [5.547, 0.12, 14.191], [4.441, 2.633, 22.232], [9.694, 6.594, 22.617], [0.944, 9.355, 20.847], [2.694, 3.781, 22.67], [9.679, 0.604, 18.848], [6.192, 1.34, 22.603], [6.804, 0.758, 16.758], [2.695, 10.47, 21.127], [0.937, 1.385, 20.647], [6.196, 10.471, 21.13], [4.44, 1.38, 20.647], [2.576, 7.813, 18.046], [9.696, 10.475, 21.133], [9.696, 9.038, 22.665], [9.671, 5.503, 19.062], [4.445, 9.353, 20.841], [7.945, 1.384, 20.651], [4.446, 7.887, 22.237], [1.125, 1.099, 18.311], [7.787, 1.416, 18.439], [0.942, 2.633, 22.237], [4.419, 6.66, 18.428], [6.189, 3.782, 22.66], [2.794, 9.072, 16.411], [7.96, 7.003, 18.519], [1.02, 6.586, 18.627], [7.947, 7.887, 22.238], [6.076, 7.92, 18.791], [6.193, 5.221, 21.136], [2.693, 5.222, 21.143], [5.98, 9.429, 17.404], [0.884, 5.155, 17.069], [0.945, 7.889, 22.242], [9.692, 1.342, 22.608], [6.068, 2.655, 18.776], [2.712, 0.193, 19.075], [8.798, 7.699, 14.965], [9.694, 5.224, 21.144], [7.948, 6.633, 20.655], [3.776, 10.162, 13.47], [9.938, 7.844, 18.18], [6.112, 0.094, 19.053], [7.945, 4.107, 20.85], [7.949, 9.356, 20.845], [4.649, 7.926, 16.646], [2.695, 6.594, 22.613], [6.907, 3.974, 15.395], [2.69, 1.34, 22.598], [0.944, 4.108, 20.855], [6.198, 6.591, 22.608], [7.891, 5.694, 14.701], [3.504, 8.451, 14.426], [4.44, 4.104, 20.845], [7.943, 2.635, 22.237], [9.692, 3.784, 22.669], [4.364, 1.523, 18.453], [2.698, 2.638, 18.322], [0.94, 6.636, 20.659], [2.956, 3.736, 16.552], [9.525, 4.516, 17.387], [2.55, 5.536, 15.185], [6.017, 1.919, 15.279], [10.369, 7.574, 13.808], [2.554, 2.961, 14.498], [9.183, 0.191, 15.786], [4.719, 2.719, 16.605], [6.364, 7.027, 14.498], [6.241, 5.455, 18.951], [3.666, 3.395, 12.854], [10.187, 5.478, 14.779], [2.488, 0.385, 14.814], [7.328, 8.859, 14.349], [4.447, 6.582, 14.91], [6.533, 0.835, 12.539], [8.298, 3.121, 17.655]]}, "structure_after_r2SCAN": {"cell_angstrom": [10.5, 10.5, 28.0], "elements": "Si O O Si O O Si O O O O O O O O O O O Si Si O Si O O O O Si Si O O Si O O Si Si O Si O Si Si O O O O Si Si O O O O O O O Si Si O O O Si Si Si O O Si O O O Si O O O Si O O O O Hf O O O O Hf O O O O Hf O O O O O O Hf O Hf O O Hf O O O O Hf Hf Hf Hf Hf O Hf Hf Hf Hf O Hf Hf Hf O Hf O O O O Hf O Hf O O O O O O O O O O Hf O O Hf O Hf O O Sc Mg O Mg Mg O O O O O Mg O O Mg Sc Mg O", "tags": "00100110100011011001000010011011101100100111100001101101110010010111010111121121111211222212122221221222112121112122112211122111221212221122211211111111111111111", "positions_angstrom": [[9.808, 4.388, 6.126], [6.827, 3.411, 7.92], [9.885, 6.936, 12.17], [0.954, 9.727, 6.573], [6.502, 7.398, 5.577], [4.704, 6.65, 10.144], [2.904, 4.448, 9.25], [2.878, 5.903, 8.482], [8.598, 7.49, 9.903], [0.759, 0.532, 5.588], [5.803, 4.938, 6.129], [9.678, 7.114, 7.581], [4.247, 5.647, 12.879], [8.055, 10.672, 13.053], [9.866, 4.404, 7.741], [3.095, 8.43, 9.215], [7.787, 2.494, 11.782], [4.779, 7.23, 7.414], [6.358, 0.833, 6.561], [8.193, 2.099, 10.239], [8.28, 4.0, 5.732], [10.03, 7.358, 6.018], [0.396, 3.266, 5.633], [7.738, 0.859, 7.46], [6.096, 4.209, 10.593], [0.888, 8.255, 5.892], [6.811, 3.658, 6.323], [1.26, 2.07, 14.586], [4.82, 10.532, 11.464], [4.859, 0.7, 7.277], [10.405, 4.209, 9.222], [2.658, 7.294, 11.572], [5.59, 2.897, 12.925], [3.263, 0.778, 7.712], [5.851, 3.339, 9.23], [3.114, 4.704, 10.868], [3.914, 7.117, 8.758], [10.159, 9.804, 7.595], [9.392, 0.55, 13.931], [6.037, 6.415, 6.772], [4.265, 3.652, 8.739], [2.394, 9.891, 11.275], [6.578, 1.924, 9.74], [10.476, 5.608, 9.992], [3.796, 6.129, 11.434], [0.844, 1.93, 6.438], [7.196, 6.24, 7.931], [6.655, 10.052, 5.58], [10.175, 5.834, 5.451], [9.282, 3.248, 9.896], [1.475, 3.69, 9.126], [2.39, 1.992, 7.001], [0.616, 8.18, 10.171], [3.446, 0.642, 10.846], [7.415, 8.677, 5.974], [-0.087, 1.836, 13.662], [3.074, 1.743, 11.949], [3.268, 0.988, 9.303], [9.21, 0.554, 8.107], [8.287, 7.394, 8.349], [0.63, 6.144, 15.421], [6.299, 2.237, 5.717], [8.869, 8.301, 5.33], [2.145, 8.441, 10.548], [10.222, 1.77, 7.638], [7.419, 5.041, 12.739], [-0.088, 9.796, 14.014], [6.718, 3.787, 12.093], [7.6, 8.695, 7.617], [8.915, 0.717, 9.716], [2.43, 9.941, 7.241], [10.011, 7.03, 10.628], [0.549, 7.787, 15.585], [3.802, 10.852, 16.764], [7.43, 9.06, 16.709], [5.811, 9.503, 22.364], [5.968, 4.556, 17.136], [0.694, 10.337, 16.8], [2.312, 9.506, 22.366], [0.84, 2.481, 16.112], [7.505, 6.178, 16.669], [9.458, 9.286, 16.119], [2.392, 5.971, 18.789], [4.057, 7.1, 20.362], [4.2, 5.736, 16.59], [5.406, 0.153, 14.087], [4.056, 3.103, 21.938], [9.309, 7.064, 22.323], [0.559, 9.825, 20.553], [2.309, 4.251, 22.376], [9.298, 1.046, 18.551], [5.807, 1.81, 22.309], [6.474, 1.22, 16.494], [2.31, 10.94, 20.833], [0.551, 1.855, 20.353], [5.811, 10.941, 20.836], [4.055, 1.85, 20.353], [2.2, 8.258, 17.815], [9.31, 10.945, 20.839], [9.311, 9.508, 22.371], [9.282, 5.95, 18.738], [4.06, 9.823, 20.547], [7.56, 1.854, 20.357], [4.061, 8.357, 21.943], [0.748, 1.524, 18.017], [7.42, 1.885, 18.179], [0.557, 3.103, 21.943], [4.045, 7.115, 18.183], [5.804, 4.251, 22.366], [2.434, 9.477, 16.205], [7.581, 7.455, 18.239], [0.638, 7.005, 18.345], [7.562, 8.357, 21.944], [5.737, 8.403, 18.516], [5.807, 5.691, 20.842], [2.308, 5.692, 20.849], [5.625, 9.879, 17.102], [0.642, 5.449, 16.919], [0.56, 8.359, 21.948], [9.307, 1.812, 22.314], [5.69, 3.114, 18.53], [2.331, 0.629, 18.771], [8.512, 8.027, 14.631], [9.309, 5.694, 20.85], [7.562, 7.103, 20.361], [3.597, 10.378, 13.371], [9.522, 8.309, 17.937], [5.744, 0.553, 18.753], [7.56, 4.577, 20.556], [7.563, 9.826, 20.551], [4.291, 8.328, 16.418], [2.31, 7.064, 22.319], [6.495, 4.387, 15.165], [2.305, 1.809, 22.304], [0.558, 4.578, 20.561], [5.812, 7.061, 22.314], [7.549, 6.062, 14.508], [3.096, 8.711, 14.25], [4.055, 4.574, 20.551], [7.557, 3.105, 21.943], [9.307, 4.254, 22.375], [3.996, 1.957, 18.175], [2.318, 3.064, 18.029], [0.555, 7.106, 20.365], [2.58, 4.105, 16.266], [9.165, 4.957, 17.007], [2.107, 5.836, 14.872], [5.782, 2.426, 15.06], [10.166, 7.994, 13.626], [2.287, 3.27, 14.208], [8.835, 0.58, 15.462], [4.365, 3.123, 16.347], [6.004, 7.371, 14.275], [5.831, 5.923, 18.678], [3.528, 3.568, 12.709], [9.68, 5.6, 14.9], [2.247, 0.716, 14.575], [6.978, 9.196, 14.244], [4.112, 6.886, 14.769], [6.37, 0.968, 12.401], [7.922, 3.583, 17.385]]}, "run_times": ["melt and quench of 2 cells with the learned potential PET-MAD, 64 runs (161 atoms): 1,972 to 5,791 s each on 4 vCPUs (AMD EPYC, Intel Xeon).", "r²SCAN relaxation, 128 runs (161 atoms): 85 to 767 s each on 16 vCPUs (AMD EPYC, Intel Xeon).", "HSE06 single point, 4 runs (161 atoms): 411 to 1,130 s each on 16 vCPUs (AMD EPYC, Intel Xeon)."]}